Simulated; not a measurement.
{"formula": "Zr2Te", "space_group": "Pnma", "property": "Bader charges", "method": {"name": "r²SCAN, with Bader's analysis of the density", "program": "our DFT code", "known_error": "In our tests on over 100 crystals, our DFT code's and VASP's mean charges of an element differed by 0.01 e in the median, and by about 0.3 e at most, in perchlorates, where our DFT code's match a calculation with all the electrons."}, "notes": ["Sites are numbered by element in the order of the structure's list, and are given only where an element's atoms differ by 0.05 e or more.", "A Bader charge is not an oxidation state: in a salt it's usually smaller, and in an alloy it also counts how the atoms share the space.", "Our own script averages the atoms' charges, and gives any maximum of the density on a bond between two like atoms of a non-metal or metalloid to those atoms.", "Electrons between the atoms, as in an electride, count as an atom's unless the density has a maximum there.", "The values leave out spin–orbit coupling."], "values": {"mean_charges_e": {"Zr": 0.78, "Te": -1.57}, "charges_of_unlike_sites_e": {"Zr1": 0.52, "Zr2": 0.48, "Zr3": 0.95, "Zr4": 0.89, "Zr5": 0.83, "Zr6": 1.04, "Te1": -1.46, "Te2": -1.48, "Te3": -1.77}, "mean_basin_volumes_Å3": {"Zr": 19.4, "Te": 30.3}}, "structure": {"cell": {"a": 20.027, "b": 3.863, "c": 10.722}, "sites": [["Zr", "4c", 0.0154, 0.25, 0.1089], ["Zr", "4c", 0.1043, 0.25, 0.8533], ["Zr", "4c", 0.1586, 0.25, 0.5425], ["Zr", "4c", 0.276, 0.25, 0.2487], ["Zr", "4c", 0.3545, 0.25, 0.5788], ["Zr", "4c", 0.4673, 0.25, 0.8891], ["Te", "4c", 0.1306, 0.25, 0.2808], ["Te", "4c", 0.2395, 0.25, 0.9636], ["Te", "4c", 0.4271, 0.25, 0.1617]], "relaxed_in": "r²SCAN", "starting_structure": "a calculated one from the Materials Project"}, "ground_state": {"method": "r²SCAN", "program": "our DFT code", "energy_above_hull_meV_per_atom": 1, "magnetic_order": "none"}, "run_times": {"this_property": ["Our DFT code, r²SCAN single point with Bader charges (36 atoms, 112 k-points): 67 s on 16 vCPUs (AMD EPYC)."]}}